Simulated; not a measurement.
{"material": "amorphous SiO₂/largely crystalline HfO₂ with an oxide layer of 50% Po and 50% Y, at 3.6×10¹⁴ cations/cm²", "family": "thinner and thicker dipole layers between amorphous silica and largely crystalline hafnia", "design": {"dopant": "Y", "codopant": "Po", "share": 50, "cations": 4}, "added_cations_1e14_per_cm2": {"Po": 1.81, "Y": 1.81}, "method": "Learned potentials made this structure. NEP89 quenched the two films, and PET-MAD relaxed them, and then, with every mass set to 25 u, melted the middle of the stack at 5000 K, held it at 3200 K for 4.5 ps, cooled it to 1400 K in 9 ps and then to 100 K, and relaxed it. r²SCAN at 500 eV (PAW, Γ point, dipole correction) then relaxed it for up to 12 steps, towards 0.12 eV/Å. Atoms tagged 0 stayed where the potentials put them, and those tagged 2 moved as one body. The undoped stacks' and crystalline oxides' values were calculated beforehand in the DFT code, with the same PAW files. A threshold shift is the vacuum step of a blank, which is the same stack with a layer of HfO₂, less this stack's. The blank's layer has as many cations as this one. What HSE06 adds to the blank is taken from a blank with eight. No cell was tested for whether bonds still join the silica to the hafnia.", "check_against_measurements": "At this dose the method failed its check. With La, Al and Y, mean shifts from the blank were 0.165 V off, where predicting no shift gives 0.166, though the three came out in the measured order. From the stack with no layer, which wasn't the check's zero, they were 0.05 V off. The measured values were interpolated or scaled from other doses, and the other elements and quantities are unchecked at this one. No measured shift was compared for Po. Measured with Y alone, in other stacks: −0.14 V for 0.1 nm of its oxide, and −0.22 V for 0.7 nm (Zheng et al., IEEE Transactions on Electron Devices, 2022).", "limits": "There is no silicon channel, gate metal or fixed charge, and the layer was put at the interface by hand. The potentials have no explicit long-range electrostatics. PET-MAD's energies favour large dipoles more than r²SCAN's do, so it probably exaggerates differences between layers. The slab's free faces can set its gap. The melt's height is fixed by an assumed volume for each oxide, which the added thickness mostly repeats.", "note": "This is one small glass. Its step scatters from glass to glass by 0.6 to 1.2 V, depending on the layer, so only the mean of many is a prediction. A state's shares are as the DFT code divides it among the atoms, and another division would give other shares.", "zero_of_the_shifts": "The blank only adds HfO₂ to HfO₂, which should shift nothing, yet its vacuum step lies 0.21 ± 0.05 V from that of the stack with no layer, for an unknown cause. So the zero of these shifts is unsure by about that much, and those from the blank were mostly more negative than the measured ones.", "threshold_shift_of_all_cells_V": {"mean": -0.517, "standard_error": 0.073, "cells": 127, "mean_from_the_stack_with_no_layer": -0.297}, "r2SCAN": {"vacuum_step_hafnia_less_silica_eV": -0.74, "slab_gap_eV": 3.574, "highest_filled_state_shares": {"Si": 0.0, "O": 0.94, "Hf": 0.06, "Y": 0.0, "Po": 0.0}, "lowest_empty_state_shares": {"Si": 0.01, "O": 0.48, "Hf": 0.04, "Y": 0.01, "Po": 0.46}, "threshold_shift_V": -1.08, "largest_force_left_eV_per_angstrom": 0.08, "dopants": {"Po": {"effective_coordination_number": 3.94, "oxygen_bond_angstrom": 2.085, "share_of_its_oxygens_on_Si": 0.5, "share_of_its_oxygens_on_Hf": 0.5}, "Y": {"effective_coordination_number": 5.89, "oxygen_bond_angstrom": 2.304, "share_of_its_oxygens_on_Si": 0.15, "share_of_its_oxygens_on_Hf": 0.92}}, "Si_O_Si_bridges": 43, "oxygens_on_one_Si": 10, "O_O_bonds": 0}, "structure_from_the_learned_potentials": {"cell_angstrom": [10.5, 10.5, 28.0], "elements": "Si Si Si O O O O O Si O O O O O O O O O Si O Si O O O Si O O O O O Si O Si O O Si Si O Si Si Si O O O Si O O O Si O O Si O Si Si O O O O O O O O Si O O O Si Si O Si Si Hf O O Hf Hf O Hf O O O O O O Hf O Hf O Hf Hf O O Hf Hf O O O O Hf O O Hf O O O O Hf Hf Hf O Hf O O O O O Hf O O O O O Hf O Hf Hf O Hf O O O Hf O Hf O O O O O Hf O O O O Y Y O O O Po O O Po O", "tags": "10100011001001011011010010101011010110001111011001101101000110010101100012212221222112122222121212221112112111221111212111212122111122222121112111111111111", "positions_angstrom": [[4.664, 8.922, 11.191], [5.356, 6.507, 5.879], [5.208, 2.534, 9.037], [4.18, 5.397, 5.718], [1.628, 4.806, 5.647], [1.114, 8.47, 7.813], [4.876, 4.191, 9.178], [6.703, 5.345, 15.308], [8.049, 5.33, 6.091], [6.78, 2.412, 8.544], [9.439, 0.988, 12.873], [6.089, 2.103, 6.027], [2.906, 4.525, 7.942], [1.328, 10.338, 12.506], [0.042, 10.028, 6.015], [9.201, 3.362, 11.728], [1.637, 7.161, 12.298], [6.75, 5.894, 5.286], [3.595, 5.339, 9.111], [5.663, 10.147, 11.542], [1.043, 8.726, 6.221], [5.302, 8.078, 9.91], [2.514, 9.02, 5.662], [9.442, 9.755, 8.347], [0.38, 1.727, 9.509], [4.476, 9.098, 7.565], [3.244, 9.557, 10.726], [7.927, 3.803, 6.6], [9.743, 8.94, 13.47], [8.487, 1.21, 6.796], [10.001, 4.187, 10.605], [1.664, 1.038, 10.187], [0.017, 8.71, 8.971], [0.456, 5.262, 11.328], [3.513, 2.834, 6.006], [10.472, 10.381, 13.398], [8.785, 1.79, 11.649], [0.571, 7.324, 5.561], [4.574, 1.642, 6.379], [4.758, 7.742, 8.399], [4.926, 2.772, 14.332], [9.483, 1.275, 10.255], [4.944, 1.962, 10.511], [4.848, 1.595, 13.152], [0.358, 5.767, 6.0], [0.511, 3.312, 9.712], [0.655, 9.147, 10.362], [5.62, 6.753, 7.462], [9.351, 6.058, 8.526], [3.004, 5.424, 10.602], [8.96, 4.956, 9.638], [4.083, 9.208, 5.985], [2.341, 4.686, 13.093], [1.676, 10.282, 15.747], [9.804, 0.37, 7.219], [9.676, 7.388, 9.369], [4.896, 7.964, 5.26], [0.142, 5.61, 7.621], [4.504, 1.344, 7.983], [7.201, 1.706, 11.768], [10.426, 6.144, 14.384], [0.369, 1.413, 7.923], [4.37, 0.25, 5.561], [2.014, 5.613, 11.872], [9.456, 5.36, 5.264], [4.815, 0.928, 17.051], [3.315, 7.041, 8.566], [1.787, 10.136, 10.978], [5.645, 1.249, 11.786], [8.207, 6.273, 7.412], [3.06, 4.377, 6.319], [7.349, 2.369, 7.008], [4.132, 8.547, 14.554], [10.085, 5.183, 22.684], [6.588, 7.99, 22.739], [8.402, 10.229, 18.622], [1.339, 9.141, 22.308], [10.087, 10.433, 22.685], [8.336, 3.89, 22.313], [6.746, 9.071, 18.232], [1.337, 7.671, 20.918], [1.335, 5.147, 20.726], [3.086, 5.183, 22.679], [4.558, 8.748, 16.701], [8.555, 6.321, 16.881], [3.087, 1.307, 21.209], [8.069, 3.6, 17.332], [8.339, 9.14, 22.312], [6.584, 2.74, 22.74], [6.586, 1.304, 21.215], [1.336, 3.891, 22.307], [8.334, 2.42, 20.926], [6.055, 7.809, 14.691], [3.088, 6.557, 21.209], [8.548, 5.229, 18.608], [4.845, 10.396, 20.727], [3.041, 7.09, 15.118], [3.088, 7.993, 22.735], [4.842, 5.147, 20.728], [4.837, 3.891, 22.31], [1.469, 3.402, 17.058], [3.038, 8.998, 18.759], [1.256, 10.099, 18.626], [8.338, 7.67, 20.923], [0.374, 0.261, 14.905], [5.166, 4.105, 13.41], [8.336, 5.144, 20.729], [2.927, 7.481, 17.27], [8.766, 5.182, 15.257], [3.279, 2.359, 17.441], [4.84, 7.671, 20.921], [10.085, 1.305, 21.212], [4.568, 6.176, 17.107], [9.993, 3.641, 15.474], [8.185, 5.805, 13.3], [6.612, 6.005, 18.965], [8.336, 10.395, 20.73], [6.63, 2.086, 17.099], [6.586, 5.181, 22.686], [10.197, 1.148, 18.998], [5.209, 3.372, 17.738], [3.056, 3.803, 18.89], [1.335, 10.396, 20.725], [9.992, 2.509, 17.225], [10.09, 7.992, 22.735], [4.835, 10.064, 18.474], [4.841, 9.141, 22.31], [1.335, 2.42, 20.918], [1.324, 4.92, 18.623], [3.13, 1.056, 19.063], [3.012, 6.334, 19.106], [10.16, 6.271, 19.158], [6.588, 6.554, 21.213], [4.838, 2.422, 20.92], [10.086, 6.556, 21.211], [6.587, 10.431, 22.688], [3.088, 10.434, 22.678], [10.084, 3.814, 18.726], [3.085, 2.743, 22.733], [6.246, 2.389, 15.194], [4.702, 5.031, 18.683], [2.966, 10.162, 14.82], [10.087, 2.742, 22.737], [1.624, 0.915, 16.955], [10.02, 9.125, 18.587], [1.793, 4.796, 15.158], [6.418, 7.294, 16.835], [1.489, 8.974, 16.698], [3.611, 2.982, 15.326], [6.607, 1.06, 19.04], [6.1, 5.961, 13.476], [8.462, 1.005, 17.012], [1.499, 6.033, 16.986], [10.039, 7.104, 12.624], [4.432, 8.082, 12.543]]}, "structure_after_r2SCAN": {"cell_angstrom": [10.5, 10.5, 28.0], "elements": "Si Si Si O O O O O Si O O O O O O O O O Si O Si O O O Si O O O O O Si O Si O O Si Si O Si Si Si O O O Si O O O Si O O Si O Si Si O O O O O O O O Si O O O Si Si O Si Si Hf O O Hf Hf O Hf O O O O O O Hf O Hf O Hf Hf O O Hf Hf O O O O Hf O O Hf O O O O Hf Hf Hf O Hf O O O O O Hf O O O O O Hf O Hf Hf O Hf O O O Hf O Hf O O O O O Hf O O O O Y Y O O O Po O O Po O", "tags": "10100011001001011011010010101011010110001111011001101101000110010101100012212221222112122222121212221112112111221111212111212122111122222121112111111111111", "positions_angstrom": [[4.858, 8.926, 11.133], [5.356, 6.507, 5.879], [5.227, 2.54, 9.026], [4.18, 5.397, 5.718], [1.628, 4.806, 5.647], [1.114, 8.47, 7.813], [4.933, 4.194, 9.079], [7.227, 5.413, 15.285], [8.049, 5.33, 6.091], [6.78, 2.412, 8.544], [9.682, 1.018, 13.004], [6.089, 2.103, 6.027], [2.906, 4.525, 7.942], [1.533, 10.409, 12.41], [0.042, 10.028, 6.015], [9.441, 3.347, 11.757], [1.968, 7.14, 12.301], [6.75, 5.894, 5.286], [3.66, 5.334, 9.067], [5.831, 10.192, 11.387], [1.043, 8.726, 6.221], [5.422, 8.055, 9.848], [2.514, 9.02, 5.662], [9.442, 9.755, 8.347], [0.556, 1.716, 9.497], [4.476, 9.098, 7.565], [3.385, 9.459, 10.715], [7.927, 3.803, 6.6], [10.165, 9.002, 13.688], [8.487, 1.21, 6.796], [10.184, 4.212, 10.621], [1.884, 0.968, 10.018], [0.017, 8.71, 8.971], [0.64, 5.308, 11.319], [3.513, 2.834, 6.006], [10.816, 10.465, 13.48], [9.054, 1.768, 11.719], [0.571, 7.324, 5.561], [4.574, 1.642, 6.379], [4.758, 7.742, 8.399], [5.507, 2.834, 14.27], [9.762, 1.203, 10.359], [5.081, 2.033, 10.54], [5.273, 1.619, 13.163], [0.358, 5.767, 6.0], [0.675, 3.303, 9.725], [0.754, 9.12, 10.336], [5.62, 6.753, 7.462], [9.351, 6.058, 8.526], [3.182, 5.398, 10.578], [9.085, 4.938, 9.666], [4.083, 9.208, 5.985], [2.605, 4.602, 13.016], [2.309, 10.365, 15.637], [9.804, 0.37, 7.219], [9.662, 7.398, 9.36], [4.896, 7.964, 5.26], [0.142, 5.61, 7.621], [4.504, 1.344, 7.983], [7.471, 1.644, 11.672], [10.898, 6.212, 14.42], [0.369, 1.413, 7.923], [4.37, 0.25, 5.561], [2.223, 5.581, 11.856], [9.456, 5.36, 5.264], [5.563, 1.034, 16.955], [3.315, 7.041, 8.566], [1.942, 10.102, 10.89], [5.898, 1.273, 11.718], [8.207, 6.273, 7.412], [3.06, 4.377, 6.319], [7.349, 2.369, 7.008], [4.771, 8.653, 14.477], [10.85, 5.292, 22.582], [7.354, 8.099, 22.637], [9.122, 10.348, 18.528], [2.104, 9.25, 22.206], [10.852, 10.542, 22.583], [9.101, 4.0, 22.211], [7.465, 9.2, 18.128], [2.102, 7.78, 20.816], [2.1, 5.256, 20.624], [3.851, 5.293, 22.577], [5.247, 8.889, 16.587], [9.216, 6.403, 16.738], [3.852, 1.417, 21.107], [8.79, 3.761, 17.098], [9.104, 9.249, 22.21], [7.349, 2.85, 22.638], [7.351, 1.413, 21.112], [2.102, 4.0, 22.205], [9.1, 2.529, 20.824], [6.699, 7.894, 14.531], [3.853, 6.667, 21.107], [9.285, 5.375, 18.5], [5.61, 10.506, 20.625], [3.74, 7.176, 15.042], [3.853, 8.103, 22.633], [5.607, 5.257, 20.626], [5.602, 4.0, 22.208], [2.155, 3.439, 17.046], [3.758, 9.09, 18.656], [1.984, 10.191, 18.532], [9.103, 7.78, 20.821], [0.951, 0.402, 14.896], [5.7, 4.157, 13.336], [9.101, 5.253, 20.627], [3.625, 7.559, 17.174], [9.292, 5.11, 15.234], [4.017, 2.462, 17.374], [5.605, 7.781, 20.819], [10.85, 1.414, 21.11], [5.303, 6.33, 17.028], [10.731, 3.7, 15.375], [8.703, 5.729, 13.24], [7.354, 6.133, 18.863], [9.101, 10.504, 20.628], [7.336, 2.189, 16.969], [7.351, 5.29, 22.584], [10.953, 1.263, 18.882], [5.97, 3.494, 17.64], [3.816, 3.915, 18.791], [2.1, 10.506, 20.623], [10.704, 2.595, 17.149], [10.855, 8.102, 22.633], [5.541, 10.164, 18.38], [5.606, 9.25, 22.208], [2.1, 2.529, 20.816], [2.05, 4.987, 18.552], [3.898, 1.145, 18.967], [3.745, 6.432, 19.005], [10.903, 6.381, 19.036], [7.353, 6.664, 21.111], [5.603, 2.531, 20.818], [10.851, 6.665, 21.109], [7.352, 10.54, 22.586], [3.853, 10.543, 22.576], [10.752, 3.922, 18.628], [3.85, 2.853, 22.631], [6.887, 2.473, 15.058], [5.455, 5.157, 18.582], [3.532, 10.231, 14.629], [10.852, 2.852, 22.635], [2.403, 0.977, 16.853], [10.743, 9.245, 18.515], [2.306, 4.764, 15.111], [7.128, 7.448, 16.701], [2.164, 9.051, 16.591], [4.244, 3.066, 15.304], [7.377, 1.205, 18.93], [6.644, 5.998, 13.45], [9.174, 1.124, 16.909], [2.234, 6.076, 16.905], [10.431, 7.204, 12.74], [4.839, 8.094, 12.493]]}, "run_times": ["melt and quench of 2 cells with the learned potential PET-MAD, 64 runs (155 atoms): 2,011 to 4,575 s each on 4 vCPUs (AMD EPYC, Intel Xeon).", "r²SCAN relaxation, 128 runs (155 atoms): 317 to 1,698 s each on 16 vCPUs (AMD EPYC, Intel Xeon).", "HSE06 single point, 4 runs (155 atoms): 602 to 861 s each on 16 vCPUs (AMD EPYC)."]}